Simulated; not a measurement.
{"formula": "Ti2CoPt2CuAl2", "space_group": "P-4m2", "property": "plasma frequency and Fermi velocity", "method": {"name": "r²SCAN", "program": "The DFT code and BoltzTraP2 26.3.1", "known_error": "In our tests on 28 metals, its plasma frequencies missed the measured ones by 13% in the median and were mostly too high, most of all in the magnets Fe and FeSn, at 1.7 and 2.6 times the measured."}, "notes": ["BoltzTraP2 interpolated the bands from 7688 irreducible k-points. The sums over the Fermi surface are at 300 K, without spin–orbit coupling. The plasma frequency is Drude's, unscreened. All electrons are taken to have one mean free path λ, which isn't calculated. Correlations that make electrons heavier are left out.", "These are the figures of the magnetic order that is given, and can change much with that order.", "The remaining notes are on the crystal's structure and ground state.", "r²SCAN can give a metal moments that are too large, or that the real one lacks, and can choose the wrong order."], "caution": "The crystal's structure or ground state is in some doubt; see the notes after the results.", "structure": {"cell": {"a": 4.323, "c": 6.046}, "sites": [["Ti", "2g", 0, 0.5, 0.248], ["Co", "1a", 0, 0, 0], ["Pt", "1b", 0.5, 0.5, 0], ["Pt", "1d", 0, 0, 0.5], ["Cu", "1c", 0.5, 0.5, 0.5], ["Al", "2g", 0, 0.5, 0.7507]], "relaxed_in": "r²SCAN", "starting_structure": "a calculated one from the Open Quantum Materials Database"}, "values": {"plasma_frequency_eV": 1.63, "rms_fermi_velocity_1e5_m_per_s": 2.49, "resistivity_times_mean_free_path_1e-16_ohm_m2": 48.9, "lowest_plasma_frequency_eV": 1.6, "highest_plasma_frequency_eV": 1.64, "resistivity_times_mean_free_path_along_best_axis_1e-16_ohm_m2": 48.6, "resistivity_times_mean_free_path_along_worst_axis_1e-16_ohm_m2": 49.6}, "ground_state": {"method": "r²SCAN", "program": "dft", "energy_above_hull_meV_per_atom": 0, "magnetic_order": "antiferromagnetic", "kind_of_order_is_decided_in_this_method": false}, "notes_on_the_results": {"notes": ["The plasma frequency is 1.64 eV in the ab plane and 1.60 along c, with a root mean square of 1.63. On their own k-mesh, these sums have 0.23 states per eV and atom at the Fermi level.", "The resistivity times λ is 48.6 × 10⁻¹⁶ Ω m² in the ab plane and 49.6 along c, with a harmonic mean of 48.9.", "The remaining notes are on the crystal's structure and ground state.", "The magnetic order is undecided, since the lowest states are too close to rank with confidence."]}, "run_times": {"this_property": ["r²SCAN single point with band energies, 36 runs (16 atoms, 384 k-points, spin-polarised): from 50 s (bands at 69 k-points) to 2.1 min (bands at 320 k-points) on 16 vCPUs (AMD EPYC), summing to 55 min.", "BoltzTraP2, band interpolation and Boltzmann transport, 5 runs (16 atoms): from 3 s (16 bands, 162 irreducible k-points) to 40 s (16 bands, 2,728 irreducible k-points) on 4 vCPUs (AMD EPYC), summing to 59 s.", "BoltzTraP2, band interpolation and Boltzmann transport (16 atoms, 16 bands, 7,688 irreducible k-points): 7.1 min on 32 vCPUs (AMD EPYC).", "Together these used 18 vCPU-hours."]}}